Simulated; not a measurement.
{"series": "Pd adatoms at steps of Os", "what_changes": "the step", "about": "These values are gathered from the members' own records, and the series may have further members that aren't given here. A pair of members is compared in the methods that have both. The methods disagree on it if two put it in opposite orders, each by more than any stated margin, and it's otherwise too close to tell if one is within that margin. Signs are counted likewise. A percentage is null where the mean size is within the margin. Agreement between methods doesn't show that they're right.", "quantities": [{"quantity": "barrier for hopping along the step's foot, in eV", "methods_and_checks": ["Plane-wave PAW in the DFT code. Sites and paths were searched on a learned potential that was corrected to each member's first method, and were converged in every semilocal one, while any hybrid's values are single points. The steps lie only four to six rows apart, and wider terraces weren't tried. That, the slab's thinness and its k-mesh can each move a small value by a large part of itself. A barrier for hopping is the highest saddle on the lowest route that was found from the adatom's lowest site to a copy of it, less that site's energy. Against 5 measured barriers along steps, r²SCAN+rVV10's median error is 35% (0.27 eV), and against 10 measured Ehrlich–Schwoebel barriers it is 0.15 eV (120% of their mean size), with 0.68 eV the worst. PBEsol's are 39% and 136%, and RPBE's 30% and 98%. Always guessing the median measured value would err by 18% and 0.05 eV (44%), so both miss our marks. It was noticed afterwards that one measured descent probably counts from a trap at the step's brink. Counted so, r²SCAN+rVV10's median error falls to 0.10 eV (85%), which still misses. Real steps have kinks, at which descent can be easier."], "members": [{"member": "a B step (with a triangular microfacet) of Os(0001)", "r²SCAN+rVV10": 0.527, "PBEsol": 0.58, "RPBE": 0.469}, {"member": "an A step (with a square microfacet) of Os(0001)", "r²SCAN+rVV10": 0.718, "PBEsol": 0.758, "RPBE": 0.618}], "agreement": {"margin": 0.02, "all methods": {"on_each_member's_sign": {"agree": 2, "disagree": 0}, "on_each_pair's_order": {"agree": 1, "disagree": 0}}, "PBEsol against r²SCAN+rVV10": {"on_each_member's_sign": {"agree": 2, "disagree": 0}, "on_each_pair's_order": {"agree": 1, "disagree": 0}, "mean_difference": 0.0465, "mean_absolute_difference_as_percent_of_the_mean_size": 7.5, "mean_absolute_difference_in_changes_between_members_as_percent_of_their_mean_size": 6.8}, "RPBE against r²SCAN+rVV10": {"on_each_member's_sign": {"agree": 2, "disagree": 0}, "on_each_pair's_order": {"agree": 1, "disagree": 0}, "mean_difference": -0.079, "mean_absolute_difference_as_percent_of_the_mean_size": 12.7, "mean_absolute_difference_in_changes_between_members_as_percent_of_their_mean_size": 22.0}}}, {"quantity": "Ehrlich–Schwoebel barrier, by a hop, in eV", "methods_and_checks": ["Plane-wave PAW in the DFT code. Sites and paths were searched on a learned potential that was corrected to each member's first method, and were converged in every semilocal one, while any hybrid's values are single points. The steps lie only four to six rows apart, and wider terraces weren't tried. That, the slab's thinness and its k-mesh can each move a small value by a large part of itself. An Ehrlich–Schwoebel barrier is the descent's saddle less that of the terrace's hop. Against 5 measured barriers along steps, r²SCAN+rVV10's median error is 35% (0.27 eV), and against 10 measured Ehrlich–Schwoebel barriers it is 0.15 eV (120% of their mean size), with 0.68 eV the worst. PBEsol's are 39% and 136%, and RPBE's 30% and 98%. Always guessing the median measured value would err by 18% and 0.05 eV (44%), so both miss our marks. It was noticed afterwards that one measured descent probably counts from a trap at the step's brink. Counted so, r²SCAN+rVV10's median error falls to 0.10 eV (85%), which still misses. Real steps have kinks, at which descent can be easier."], "members": [{"member": "a B step (with a triangular microfacet) of Os(0001)", "r²SCAN+rVV10": 0.182, "PBEsol": 0.177, "RPBE": 0.122}, {"member": "an A step (with a square microfacet) of Os(0001)", "r²SCAN+rVV10": 0.086, "PBEsol": 0.09, "RPBE": -0.011}], "agreement": {"margin": 0.02, "all methods": {"on_each_member's_sign": {"agree": 1, "disagree": 0, "too_close_to_tell": 1}, "on_each_pair's_order": {"agree": 1, "disagree": 0}}, "PBEsol against r²SCAN+rVV10": {"on_each_member's_sign": {"agree": 2, "disagree": 0}, "on_each_pair's_order": {"agree": 1, "disagree": 0}, "mean_difference": -0.0005, "mean_absolute_difference_as_percent_of_the_mean_size": 3.4, "mean_absolute_difference_in_changes_between_members_as_percent_of_their_mean_size": 9.4}, "RPBE against r²SCAN+rVV10": {"on_each_member's_sign": {"agree": 1, "disagree": 0, "too_close_to_tell": 1}, "on_each_pair's_order": {"agree": 1, "disagree": 0}, "mean_difference": -0.0785, "mean_absolute_difference_as_percent_of_the_mean_size": 58.6, "mean_absolute_difference_in_changes_between_members_as_percent_of_their_mean_size": 38.5}}}, {"quantity": "energy at the step's foot, from the terrace, in eV", "methods_and_checks": ["Plane-wave PAW in the DFT code. Sites and paths were searched on a learned potential that was corrected to each member's first method, and were converged in every semilocal one, while any hybrid's values are single points. The steps lie only four to six rows apart, and wider terraces weren't tried. That, the slab's thinness and its k-mesh can each move a small value by a large part of itself. It is negative where the step's foot binds the adatom more strongly than the terrace does. It wasn't checked against measurements."], "members": [{"member": "a B step (with a triangular microfacet) of Os(0001)", "r²SCAN+rVV10": -0.646, "PBEsol": -0.699, "RPBE": -0.479}, {"member": "an A step (with a square microfacet) of Os(0001)", "r²SCAN+rVV10": -1.15, "PBEsol": -1.17, "RPBE": -0.931}], "agreement": {"margin": 0.02, "all methods": {"on_each_member's_sign": {"agree": 2, "disagree": 0}, "on_each_pair's_order": {"agree": 1, "disagree": 0}}, "PBEsol against r²SCAN+rVV10": {"on_each_member's_sign": {"agree": 2, "disagree": 0}, "on_each_pair's_order": {"agree": 1, "disagree": 0}, "mean_difference": -0.0365, "mean_absolute_difference_as_percent_of_the_mean_size": 4.1, "mean_absolute_difference_in_changes_between_members_as_percent_of_their_mean_size": 6.5}, "RPBE against r²SCAN+rVV10": {"on_each_member's_sign": {"agree": 2, "disagree": 0}, "on_each_pair's_order": {"agree": 1, "disagree": 0}, "mean_difference": 0.193, "mean_absolute_difference_as_percent_of_the_mean_size": 21.5, "mean_absolute_difference_in_changes_between_members_as_percent_of_their_mean_size": 10.3}}}, {"quantity": "adsorption energy at the step's foot, in eV", "methods_and_checks": ["Plane-wave PAW in the DFT code. Sites and paths were searched on a learned potential that was corrected to each member's first method, and were converged in every semilocal one, while any hybrid's values are single points. The steps lie only four to six rows apart, and wider terraces weren't tried. That, the slab's thinness and its k-mesh can each move a small value by a large part of itself. An adsorption energy is from the clean slab and the free atom, and is negative where the atom binds. Against 26 measured adsorption energies of metal atoms, nearly all on metals, r²SCAN+rVV10's median error is 26% (0.53 eV; always guessing the measured median gives 15%), and it binds too strongly in 21. That misses our mark of 10%."], "members": [{"member": "a B step (with a triangular microfacet) of Os(0001)", "r²SCAN+rVV10": -4.98, "PBEsol": -5.014, "RPBE": -3.76}, {"member": "an A step (with a square microfacet) of Os(0001)", "r²SCAN+rVV10": -5.402, "PBEsol": -5.41, "RPBE": -4.127}], "agreement": {"margin": 0.02, "all methods": {"on_each_member's_sign": {"agree": 2, "disagree": 0}, "on_each_pair's_order": {"agree": 1, "disagree": 0}}, "PBEsol against r²SCAN+rVV10": {"on_each_member's_sign": {"agree": 2, "disagree": 0}, "on_each_pair's_order": {"agree": 1, "disagree": 0}, "mean_difference": -0.021, "mean_absolute_difference_as_percent_of_the_mean_size": 0.4, "mean_absolute_difference_in_changes_between_members_as_percent_of_their_mean_size": 6.2}, "RPBE against r²SCAN+rVV10": {"on_each_member's_sign": {"agree": 2, "disagree": 0}, "on_each_pair's_order": {"agree": 1, "disagree": 0}, "mean_difference": 1.25, "mean_absolute_difference_as_percent_of_the_mean_size": 24.0, "mean_absolute_difference_in_changes_between_members_as_percent_of_their_mean_size": 13.0}}}]}